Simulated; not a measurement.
{"formula": "Cs2HAsO4·2H2O", "space_group": "P2_1/c", "property": "orbital make-up of the electronic states", "method": {"name": "r²SCAN, with Löwdin's projections of the states", "program": "our DFT code", "known_error": "In our tests on 61 crystals, our DFT code and VASP agreed within 0.05 eV on a centre and 1 point on a share nine times in ten, but another choice of orbitals often changes a share by 10 to 60% of itself, and typically moves a centre by 0.1 eV, or by 0.3 for an early metal's d and 0.7 for a metal's p."}, "notes": ["Our DFT code projects the states on free atoms' orbitals, made orthogonal by Löwdin's method, and our own script averages over energy, so counts and shares are approximate.", "A shell's centre is the mean energy of the middle 80% of its filled states, over all its element's atoms, and its marks are the means around their 10% and 90% points. Its count includes its share of the bonds, so a formally empty shell has one too.", "What a shell has below the lowest energy that is counted, as in the 2s bands of N, O and F, is left out, so its count can be short.", "Energies are from the valence-band top, and states are counted down to −12 eV, or −17 for Cs 5p and As 4s. A shell may have gaps between its marks, so its centre is a mean and needn't be a level. Weight in a distant band can pull a mark far out, and the centre too.", "The shares of the highest filled and the lowest empty state are means over any states that are degenerate with them. Those within 0.3 eV can differ, since a flatter band nearby can outweigh that state.", "The empty d shell of Cs isn't projected on, so the other atoms' shares take in part of that weight.", "These states are calculated without spin–orbit coupling, which would split Cs 5p.", "The remaining notes are on the crystal's structure and ground state.", "The gap in r²SCAN is typically 20 to 30% too narrow, by our tests."], "caution": "Some of these results are doubtful; see the notes after them.", "values": {"filled_shells": {"Cs 5p": {"electrons_per_atom": 6.0, "centre_eV": -5.94, "lower_mark_eV": -6.4, "upper_mark_eV": -5.1}, "H 1s": {"electrons_per_atom": 0.4, "centre_eV": -6.21, "lower_mark_eV": -7.7, "upper_mark_eV": -3.2}, "As 4s": {"electrons_per_atom": 0.5, "centre_eV": -7.83, "lower_mark_eV": -8.6, "upper_mark_eV": -5.3}, "As 4p": {"electrons_per_atom": 1.2, "centre_eV": -3.88, "lower_mark_eV": -6.5, "upper_mark_eV": -2.1}, "O 2p": {"electrons_per_atom": 5.0, "centre_eV": -2.14, "lower_mark_eV": -6.5, "upper_mark_eV": -0.2}}, "shares_within_0.3_eV_of_the_valence_band_top_percent": {"O 2p": 98, "the rest": 2}, "shares_within_0.3_eV_of_the_conduction_band_bottom_percent": {"O 2p": 13, "As 4s": 10, "H 1s": 6, "the rest": 70}, "shares_of_the_highest_filled_state_percent": {"O 2p": 98, "the rest": 2}, "shares_of_the_lowest_empty_state_percent": {"O 2p": 11, "As 4s": 9, "H 1s": 6, "the rest": 74}}, "structure": {"cell": {"a": 7.787, "b": 14.315, "c": 8.196, "beta": 118.1}, "sites": [["Cs", "4e", 0.2409, 0.2322, 0.2448], ["Cs", "4e", 0.2491, 0.5803, 0.7528], ["H", "4e", 0.1481, 0.0791, 0.454], ["H", "4e", 0.1829, 0.0264, 0.8792], ["H", "4e", 0.2758, 0.7359, 0.4866], ["H", "4e", 0.3212, 0.0287, 0.6223], ["H", "4e", 0.3544, 0.0772, 0.0488], ["As", "4e", 0.2463, 0.6405, 0.2398], ["O", "4e", 0.0744, 0.5763, 0.2558], ["O", "4e", 0.1481, 0.7174, 0.0647], ["O", "4e", 0.2167, 0.0831, 0.9562], ["O", "4e", 0.2856, 0.0861, 0.5472], ["O", "4e", 0.3672, 0.7058, 0.4452], ["O", "4e", 0.4247, 0.5768, 0.2355]], "relaxed_in": "r²SCAN", "starting_structure": "a measured one from the Crystallography Open Database"}, "ground_state": {"method": "r²SCAN", "program": "our DFT code", "energy_above_hull_meV_per_atom": 0, "magnetic_order": "none"}, "notes_on_the_results": {"notes": ["The highest energy at which Cs 5p holds most of the states is −5.41 eV, with no empty range between that and the next filled states.", "The rest of the states lies in shells that aren't named, such as most elements' outer s, or in no orbital, as between the atoms. At the conduction-band bottom it is so large that the named shells are a poor description. Most metals' empty p shells aren't projected on, so their neighbours' counts and shares take in part of that weight."]}, "run_times": {"this_property": ["Our DFT code, r²SCAN single point with density of states (56 atoms, 48 k-points, 256-point k-mesh for the density of states): 3.0 min on 16 vCPUs (AMD EPYC)."]}}